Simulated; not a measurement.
{"formula": "Ta2CrRu", "space_group": "P4/mmm", "property": "relaxed structure and formation energy", "method": {"name": "r²SCAN", "program": "our DFT code", "known_error": "On alloys and other crystals with few anions or none in our tests, it missed measured formation enthalpies by 0.05 eV per atom and volumes by 1.5% on average. Its competing phases and elements may have used any of our builds. Put on one zero, their energies agreed within 0.13 meV per atom in nine of ten, but about one magnetic run in fifty ended in another state."}, "notes": ["A learned potential took the relaxation's first steps, and DFT finished it. No distortion of lower symmetry was looked for, except any that an order of spins or orbitals brings, so the crystal may be unstable against one.", "The values with spin–orbit coupling rest on a further run, with no atom moved. All the others leave it out. In our tests on six compounds, our DFT code and VASP differed by 0.01 eV per atom on average in the coupling's effect on the formation energy.", "The hull is built from a list of measured and predicted phases of these elements, in the same method. Most of those were relaxed by a learned potential and then loosely by DFT, which in a few left the potential's cell as it was.", "In our tests the cohesive energies of 22 transition metals missed by 0.4 eV per atom on average, and a compound carries its elements' errors in proportion.", "The states at the Fermi level are averaged over about 0.1 eV.", "The formation energy is relative to bcc Ta, antiferromagnetic bcc Cr and hcp Ru.", "r²SCAN puts the magnetic metals Cr, Fe and Co too low in energy beside many of their compounds, so one that has been made can seem unstable, most of all where that element is among its competing phases. In our tests, the formation energies of CoSb, Co₂P, Zr₂Co, HfCo₂, FeGe, FeSi and Cr₃Si lay about 0.1 to 0.2 eV per atom above measured ones, but those of Pt's alloys with Cr or Fe (CrPt₃, FePt, FePt₃ and Fe₃Pt) lay about as far below."], "caution": "Some of these results are doubtful; see the notes after them.", "values": {"formation_energy_eV_per_atom": -0.288, "energy_above_hull_meV_per_atom": 0, "cohesive_energy_eV_per_atom": 6.71, "band_gap_eV": 0.0, "states_at_fermi_level_per_eV_per_atom": 0.29, "unenhanced_sommerfeld_coefficient_mJ_per_K2_per_mol_of_atoms": 0.68, "density_g_per_cm3": 14.14, "volume_Å3_per_atom": 15.12, "magnetic_order": "none", "formation_energy_with_spin_orbit_eV_per_atom": -0.299, "band_gap_with_spin_orbit_eV": 0.0, "states_at_fermi_level_with_spin_orbit_per_eV_per_atom": 0.27, "dimensions_of_bonding": 3, "is_polar": false, "nearest_neighbours_Å": {"Ta–Cr": 2.66, "Ta–Ru": 2.74}, "neighbours": {"Ta": "4 Cr at 2.66 Å, 4 Ru at 2.74 Å and 6 Ta (1 at 3.00, 4 at 3.11 and 1 at 3.26 Å)", "Cr": "8 Ta at 2.66 Å, 4 Cr at 3.11 Å and 2 Ru at 3.13 Å", "Ru": "8 Ta at 2.74 Å, 4 Ru at 3.11 Å and 2 Cr at 3.13 Å"}, "lowest_mixture_of_other_formulas": [{"formula": "Ta3Ru", "space_group": "P4/mmm", "share_of_atoms": 0.5, "formation_energy_eV_per_atom": -0.313, "structure_is_from": "Alexandria"}, {"formula": "TaRu", "space_group": "P2/m", "share_of_atoms": 0.25, "formation_energy_eV_per_atom": -0.429, "structure_is_from": "our own calculations"}, {"formula": "Cr", "share_of_atoms": 0.25}], "energy_above_that_mixture_meV_per_atom": -24}, "structure": {"cell": {"a": 3.109, "c": 6.258}, "sites": [["Ta", "2g", 0, 0, 0.2399], ["Cr", "1c", 0.5, 0.5, 0], ["Ru", "1d", 0.5, 0.5, 0.5]], "relaxed_in": "r²SCAN", "before_relaxation": {"source": "a calculated one from the Open Quantum Materials Database", "space_group": "P4/mmm", "cell": {"a": 3.121, "c": 6.282}, "sites": [["Ta", "2g", 0, 0, 0.2397], ["Cr", "1c", 0.5, 0.5, 0], ["Ru", "1d", 0.5, 0.5, 0.5]]}}, "notes_on_the_results": {"notes": ["Learned potentials relaxed some other structures of this formula and put them higher, and DFT didn't calculate them, so one may still be lower. The nearest is in space group Fm-3m, and is estimated to lie about 15 meV per atom higher.", "The relaxed crystal is itself among the listed phases, one from OQMD.", "No lower state came from starting with parallel or opposed spins.", "Its electrons could fill whole bands, but these overlap the next by at least 0.85 eV."]}, "run_times": {"relaxation_and_ground_state": ["The learned potential PET-OMat, first guess at the structure, which DFT may not use (4 atoms): 9 s on 4 vCPUs (AMD EPYC).", "Our DFT code, r²SCAN single point, 15 runs: from 3 s (4 atoms, 512 k-points, light settings) to 21 s (8 atoms, 256 k-points, spin-polarised, light settings) on 4 vCPUs, summing to 2.9 min.", "Our DFT code, r²SCAN single point (16 atoms, 128 k-points, spin-polarised, light settings): 13 s on 16 vCPUs (AMD EPYC).", "Our DFT code, r²SCAN relaxation (4 atoms, 576 k-points, 4 steps): 10 s on 4 vCPUs (Intel Xeon).", "Our DFT code, r²SCAN relaxation (4 atoms, 3,388 k-points, 4 steps): 10 s on 16 vCPUs (Intel Xeon).", "Our DFT code, r²SCAN single point with band energies (4 atoms, 810 k-points, bands at 325 k-points): 8 s on 4 vCPUs (Intel Xeon).", "Our DFT code, r²SCAN single point with density of states (4 atoms, 2,250 k-points): 12 s on 4 vCPUs (Intel Xeon).", "Our DFT code, r²SCAN+SOC single point with density of states (4 atoms, 2,250 k-points): 14 s on 16 vCPUs (Intel Xeon).", "Together these used 24 vCPU-minutes."]}}